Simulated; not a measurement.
{"formula": "Li3CeU2S6", "space_group": "C2/m", "property": "plasma frequency and Fermi velocity", "method": {"name": "r²SCAN", "program": "The DFT code and BoltzTraP2 26.3.1", "known_error": "In our tests on 28 metals, its plasma frequencies missed the measured ones by 13% in the median and were mostly too high, most of all in the magnets Fe and FeSn, at 1.7 and 2.6 times the measured."}, "notes": ["BoltzTraP2 interpolated the bands from 4906 irreducible k-points. The sums over the Fermi surface are at 300 K, without spin–orbit coupling. The plasma frequency is Drude's, unscreened. All electrons are taken to have one mean free path λ, which isn't calculated. Correlations that make electrons heavier are left out.", "In reality an actinide's 5f bands are much changed by spin–orbit coupling and by correlation, which are left out, so these figures are only a rough guide wherever those bands reach the Fermi level.", "These are the figures of the magnetic order that is given, and can change much with that order.", "Where Ce's 4f states lie at the Fermi level, their correlation can make the real velocity and plasma frequency far lower.", "The remaining notes are on the crystal's structure and ground state.", "r²SCAN leaves the 4f electron of trivalent Ce at the Fermi level, which can make an insulator a metal. A partly filled 4f shell has several states in r²SCAN, and a calculation can end in one that is up to 0.1 eV per atom above the lowest.", "A partly filled 5f shell has several states in r²SCAN, and a calculation can end in one that is up to 0.1 eV per atom above the lowest, with another gap and another ranking of the magnetic orders.", "The ground state's moments on uranium are the spins alone, without the orbital moments that spin–orbit coupling brings. The real moments on uranium, and their order, may be quite different, or they may vanish.", "r²SCAN puts the filled 5f levels of uranium too high and the empty ones too low, which can close a gap, and then makes its magnetic order unreliable.", "r²SCAN can give a metal moments that are too large, or that the real one lacks, and can choose the wrong order."], "caution": "Some of these results are doubtful; see the notes after them.", "values": {"plasma_frequency_eV": 0.97, "rms_fermi_velocity_1e5_m_per_s": 2.48, "resistivity_times_mean_free_path_1e-16_ohm_m2": 144, "lowest_plasma_frequency_eV": 0.55, "highest_plasma_frequency_eV": 1.21, "resistivity_times_mean_free_path_along_best_axis_1e-16_ohm_m2": 88.4, "resistivity_times_mean_free_path_along_worst_axis_1e-16_ohm_m2": 471, "spin_polarisation_of_current_percent": 100}, "structure": {"cell": {"a": 6.936, "b": 12.059, "c": 6.662, "beta": 110.24}, "sites": [["Li", "2a", 0, 0, 0], ["Li", "4g", 0, 0.3296, 0], ["Ce", "2d", 0, 0.5, 0.5], ["U", "4h", 0, 0.1664, 0.5], ["S", "4i", 0.246, 0, 0.7583], ["S", "8j", 0.2451, 0.1699, 0.2436]], "relaxed_in": "r²SCAN", "starting_structure": "a calculated one from the Alexandria database"}, "ground_state": {"method": "r²SCAN", "program": "dft", "energy_above_hull_meV_per_atom": 52, "magnetic_order": "ferromagnetic", "kind_of_order_is_decided_in_this_method": false}, "notes_on_the_results": {"notes": ["The plasma frequency is 1.21 eV at 2° from a, 1.03 along b and 0.55 at 2° from the normal to the ab plane, with a root mean square of 0.97.", "The resistivity times λ is 88.4 × 10⁻¹⁶ Ω m² along a, 135 along b and 471 normal to the ab plane, with a harmonic mean of 144.", "The mean plasma frequency is 0.97 eV for the majority spin and 0.00 eV for the minority spin, which add in squares. In these sums the two spins have 0.13 and 0.00 states per eV and atom. With one relaxation time, the current's spin polarisation is 100%, in favour of the majority spin.", "In this method it has few carriers, whose number rests on a slight overlap of the bands, so these figures are only rough.", "The remaining notes are on the crystal's structure and ground state.", "The magnetic order is undecided, since the lowest states are too close to rank with confidence.", "Spin–orbit coupling takes the ground state's density of states at the Fermi level from 0.12 to 0.17 per eV per atom."]}, "run_times": {"this_property": ["r²SCAN single point with band energies, 17 runs (12 atoms, 392 k-points, spin-polarised): from 3.3 min (bands at 249 k-points) to 7.3 min (bands at 701 k-points) on 16 vCPUs (Intel Xeon), summing to 87 min.", "BoltzTraP2, band interpolation and Boltzmann transport, 4 runs (12 atoms, 9 bands): from 5 s (94 irreducible k-points) to 19 s (1,910 irreducible k-points) on 4 vCPUs (AMD EPYC), summing to 34 s.", "BoltzTraP2, band interpolation and Boltzmann transport (12 atoms, 9 bands, 4,906 irreducible k-points): 58 s on 32 vCPUs (AMD EPYC).", "Together these used 24 vCPU-hours."]}}